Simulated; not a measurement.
{"formula": "CsNbB2O6", "space_group": "Pmn2_1", "property": "dielectric response", "method": {"name": "r²SCAN perturbation theory, at 0 K", "program": "dft", "known_error": "In our tests against measurements, in r²SCAN, electronic permittivities under 5, in transition metals' compounds, were typically 10% off (4 crystals), and static ones under 20 were 4% off (85, mostly measured at room temperature)."}, "notes": ["The indices and the reflectance, at normal incidence, hold well below the gap and above the vibrations, and the polarisability is by Clausius and Mossotti's relation. A single permittivity is a mean over directions, and the single index and the reflectance follow from the mean electronic permittivity. The principal indices are listed lowest first, and the birefringence is their spread.", "Tensors have x along a and y in the plane of a and b, and a Born tensor is that of the atom at its site's listed position, with a row for each direction of the field. An element's sites are numbered in the structure's order.", "The listed frequencies are harmonic, at Γ and transverse, with each degenerate set given once. Stability away from Γ wasn't calculated.", "The static permittivity is for a cell that keeps its shape, so it leaves out any part from a piezoelectric strain.", "The remaining notes are on the crystal's structure and ground state.", "In a wide-gap oxide of Ti, V, Nb, Ta, Mo or W, the gap in r²SCAN is typically 0 to 15% below the measured edge of absorption, by our tests."], "caution": "Some of these results are doubtful; see the notes after them.", "structure": {"cell": {"a": 7.579, "b": 3.996, "c": 9.766}, "sites": [["Cs", "2a", 0, 0.0305, 0], ["Nb", "2a", 0, 0.3859, 0.3897], ["B", "4b", 0.1632, 0.5111, 0.678], ["O", "2a", 0, 0.5346, 0.7439], ["O", "2a", 0, 0.937, 0.3889], ["O", "4b", 0.1765, 0.4408, 0.5429], ["O", "4b", 0.191, 0.4346, 0.2551]], "relaxed_in": "r²SCAN", "starting_structure": "a measured one from the Crystallography Open Database"}, "values": {"static_permittivity": 9.64, "electronic_permittivity": 3.23, "ionic_permittivity": 6.4, "refractive_index": 1.8, "principal_refractive_indices": [1.759, 1.803, 1.833], "birefringence": 0.074, "reflectance_below_the_gap": 0.081, "electronic_polarisability_Å3_per_formula_unit": 15.1, "static_permittivity_tensor": [[9.93, 0, 0], [0, 8.39, 0], [0, 0, 10.6]], "electronic_permittivity_tensor": [[3.25, 0, 0], [0, 3.09, 0], [0, 0, 3.36]], "born_charges_e": [{"site": "Cs", "mean": 1.36, "tensor": [[1.42, 0, 0], [0, 1.35, 0.1], [0, 0.05, 1.29]]}, {"site": "Nb", "mean": 6.56, "tensor": [[6.11, 0, 0], [0, 7.03, 0.08], [0, 0.01, 6.55]]}, {"site": "B", "mean": 2.63, "tensor": [[3.51, 0.33, 0.87], [0.11, 0.79, 0.36], [0.75, 0.68, 3.58]]}, {"site": "O1", "mean": -1.78, "tensor": [[-2.99, 0, 0], [0, -0.64, -0.12], [0, -0.22, -1.72]]}, {"site": "O2", "mean": -2.47, "tensor": [[-1.01, 0, 0], [0, -5.32, -0.02], [0, -0.02, -1.07]]}, {"site": "O3", "mean": -2.13, "tensor": [[-2.0, -0.18, -1.09], [-0.1, -1.02, -0.36], [-0.97, -0.5, -3.37]]}, {"site": "O4", "mean": -2.33, "tensor": [[-3.27, -0.44, 1.79], [-0.28, -0.98, 0.21], [1.87, 0.37, -2.74]]}], "infrared_active_frequencies_cm-1": [40, 50, 65, 66, 75, 76, 113, 117, 170, 185, 201, 201, 204, 217, 244, 248, 262, 273, 287, 315, 321, 346, 348, 384, 527, 530, 583, 637, 671, 674, 678, 696, 700, 725, 726, 934, 937, 1078, 1201, 1304, 1319, 1355, 1366, 1519], "permittivity_that_each_adds": [0.18, 0.22, 0.14, 0.33, 0.63, 0.39, 0.0, 0.05, 0.02, 0.0, 0.03, 0.0, 0.0, 0.01, 0.53, 0.01, 0.0, 0.04, 0.71, 0.64, 0.26, 0.55, 0.01, 0.0, 0.15, 0.19, 0.04, 0.09, 0.0, 0.52, 0.0, 0.0, 0.0, 0.01, 0.02, 0.0, 0.0, 0.03, 0.23, 0.07, 0.28, 0.0, 0.0, 0.0], "other_optical_frequencies_cm-1": [21, 70, 164, 201, 213, 296, 336, 548, 649, 671, 1068, 1203, 1297], "highest_polar_longitudinal_frequency_cm-1": 1523}, "ground_state": {"method": "r²SCAN", "program": "dft", "energy_above_hull_meV_per_atom": 0, "magnetic_order": "none"}, "notes_on_the_results": {"notes": ["Of the 6.40 that the ions add to the mean permittivity, 0.71 comes from the vibration at 287 cm⁻¹ (kinetic energy 63% O and 32% Nb), 0.64 from that at 315 cm⁻¹ (59% O and 36% Nb) and 0.63 from that at 75 cm⁻¹ (61% Cs, 19% O and 17% Nb). The lowest vibration that adds 0.1 or more is at 40 cm⁻¹ (76% Cs, 12% O and 12% Nb), and adds 0.18. The polar vibrations' mean frequency, weighted by what each adds and taken over inverse squares, is 110 cm⁻¹.", "The lowest optical vibration's kinetic energy is 48% O and 38% Cs, and the highest one's 68% B and 32% O.", "The lowest vibration at Γ, at 21 cm⁻¹, is too near zero to tell whether the crystal would distort."]}, "run_times": {"this_property": ["r²SCAN DFPT Γ-point phonons, permittivity and Born charges with their ground state (20 atoms, 36 k-points, further k-points of its own for the field's response): 57 s on 16 vCPUs (AMD EPYC)."]}}